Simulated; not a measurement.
{"formula": "Na6Po2O", "space_group": "P-3m1", "property": "spin–orbit splittings at the band edges", "method": {"name": "r²SCAN with spin–orbit coupling", "program": "dft", "known_error": "In our tests on 11 semiconductors with no atom heavier than tellurium, r²SCAN's split-off energies were typically 5% under the measured ones (in Carrier and Wei, arXiv:cond-mat/0403409), while its gaps are usually too narrow, and its spin splittings have had only one test against measurement (Sakano et al., arXiv:1205.3005)."}, "notes": ["The bands, and so the gap, were made self-consistent with spin–orbit coupling, with no atom moved.", "The crystal has an inversion, which with time reversal keeps every level twofold, so no band's spins are split.", "The remaining notes are on the crystal's structure and ground state.", "Nearly all the compounds of Po from which the hull is built are copies of like elements' compounds, so a missing competing phase is likelier than usual.", "Without spin–orbit coupling, the gap in r²SCAN of a compound of Pb, Bi or Po can be far wider than the real one, as it is in PbTe and Bi₂Te₃.", "With spin–orbit coupling a gap in r²SCAN is usually too narrow, so it needn't be nearer the real one than the gap without."], "values": {"r²SCAN_gap_without_the_coupling_eV": 1.28, "r²SCAN_gap_with_the_coupling_eV": 0.9, "valence_top_at": "Γ", "conduction_bottom_at": "Γ", "valence_spin_splitting_meV": 0, "valence_spin_splitting_coefficient_α_eV_Å": 0, "conduction_spin_splitting_meV": 0, "conduction_spin_splitting_coefficient_α_eV_Å": 0}, "structure": {"cell": {"a": 6.908, "c": 5.37}, "sites": [["Na", "6i", 0.164, 0.836, 0.2152], ["Po", "2d", "1/3", "2/3", 0.7185], ["O", "1a", 0, 0, 0]], "relaxed_in": "r²SCAN", "starting_structure": "a guess, made by putting other elements into another crystal's structure, with its cell estimated from like compounds, by learned potentials and a fit to DFT's volumes"}, "ground_state": {"method": "r²SCAN", "program": "dft", "energy_above_hull_meV_per_atom": 13, "magnetic_order": "none"}, "notes_on_the_results": {"notes": ["Without the coupling, neither edge is a threefold level that lies clear of the other bands, so no split-off energy is given."]}, "run_times": {"this_property": ["r²SCAN+SOC single point with band energies (9 atoms, 60 k-points, with a search for the band edges over many further k-points): 93 s on 16 vCPUs (Intel Xeon)."]}}